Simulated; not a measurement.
{"formula": "YNbO4", "space_group": "I4_1/a", "property": "point defect", "of": {"defect": "F on O's site"}, "method": {"name": "HSE06 supercell at one k-point, with the atoms held where r²SCAN left them after a search in PBEsol, and corrected for its size", "program": "VASP 6.6.1, with our DFT code for the band gap and the permittivities, and pydefect 0.10.1 for the correction", "known_error": "Twenty donors' levels were 0.13 eV from measured ones on average, but the eight deeper than 0.1 eV were 0.3 off and the worst 1.2."}, "notes": ["Charges from +1 to −3 were calculated, in a supercell of 60 atoms whose images lie 9.9 Å apart. There, at one mean-value k-point, away from Γ, VASP relaxed 16 defect structures with PBEsol, and then, with r²SCAN, the best at each charge that the defect held. A relaxation stops, often at its first step in the second functional, once it is predicted to gain under 4 meV more in the first or 8 meV in the second, and that gain is counted. One that runs out of steps may have up to 50 meV left. The size correction (after Kumagai and Oba) uses a static permittivity of 14 to 21 by axis.", "A charge more negative than −1 would be unusual for this defect, and isn't counted. Its last electrons may be trapped on the host's atoms beside it.", "Only the nearest neighbours are listed, so longer bonds may be left out.", "In such a compound of Nb, HSE06's gap may be too wide as well as too narrow, and the levels' depths err with it.", "The remaining notes are on the crystal's structure and ground state.", "A measured crystal that otherwise matches it is reported with a distortion to a lower symmetry, which the calculated one lacks.", "In a wide-gap oxide of Ti, V, Nb, Ta, Mo or W, the gap in r²SCAN is typically 0 to 15% below the measured edge of absorption, by our tests."], "caution": "Some of these results are doubtful; see the notes after them.", "values": {"host_band_gap_eV": 5.46, "stable_charges": null, "transition_levels": [{"charges": "+1/0", "above_valence_band_eV": 3.98, "below_conduction_band_eV": 1.48}]}, "structure": {"origin_choice": 2, "cell": {"a": 5.198, "c": 10.983}, "sites": [["Y", "4a", 0, 0.25, 0.125], ["Nb", "4b", 0, 0.25, 0.625], ["O", "16f", 0.1774, 0, 0.2853]], "relaxed_in": "r²SCAN", "starting_structure": "a calculated one from the Materials Project"}, "ground_state": {"method": "r²SCAN", "program": "our DFT code", "energy_above_hull_meV_per_atom": 0, "magnetic_order": "none"}, "notes_on_the_results": {"notes": ["VASP then ran HSE06 on five of the defect's structures and on the perfect cell, with the atoms held. Those are the states that were stable in r²SCAN or might become so, and the hybrid hasn't tested any other charge. The valence-band top is the perfect cell's highest level, moved by r²SCAN's step from its k-point to the true top, and the gap of 5.5 eV is HSE06's by our DFT code.", "The study in r²SCAN has these doubts. At a charge of −2, but for the move of the conduction-band bottom to HSE06's, electrons are bound hardly more deeply than in the perfect crystal, if at all, and may lie on the host. So that charge isn't counted. The closed shell at a charge of −1 came out unstable beside a stable open one, from whose structure it wasn't started. So a lower form or spin of it may have been missed, and its energy and levels aren't settled. Whether a charge more negative than −1 is stable isn't known, since that turns on an energy that this method can't give. The hybrid ran only on its structures, so a level beside a charge of −1 and −2 isn't settled here either.", "As the Fermi level rises through the gap, the defect's charge seems to go from +1 to 0, then −2, then −3. (+1/0) lies 3.98 eV above the valence-band top and 1.48 eV below the conduction-band bottom. (0/−2) isn't settled, and came out 4.74 eV above the valence-band top and 0.72 eV below the conduction-band bottom. It takes more than one electron at once (negative U), and there the charge −1 lies 0.90 eV higher. (−2/−3) isn't settled, and came out 4.84 eV above the valence-band top and 0.62 eV below the conduction-band bottom.", "Counting from the valence-band top, the study from r²SCAN's energies, in the same gap, has (+1/0) at 4.12 eV; (0/−2) at 4.71 eV; (−2/−3) at 4.79 eV. Not all of that study's levels are settled.", "At a charge of +1, it has 1 Nb at 2.07 Å and 2 Y at 2.36 to 2.49 Å, where O had 1 Nb at 1.87 Å and 2 Y at 2.34 to 2.37 Å. At a charge of 0, with one unpaired electron and 91% of the atoms' spin on one Nb, it has 1 Nb at 2.14 Å and 2 Y at 2.35 to 2.40 Å, where O had 1 Nb at 1.87 Å and 2 Y at 2.34 to 2.37 Å. At a charge of −2, with one unpaired electron and 81% of the atoms' spin on two Nb, it has 1 Nb at 2.33 Å, 2 Y at 2.35 to 2.60 Å and 6 O at 2.63 to 2.82 Å, where O had 1 Nb at 1.87 Å, 2 Y at 2.34 to 2.37 Å and 6 O at 2.71 to 2.82 Å. At a charge of −3, it has 2 Y at 2.33 to 2.61 Å, 2 Nb at 2.37 to 2.83 Å and 6 O at 2.63 to 2.80 Å, where O had 2 Nb at 1.87 to 2.76 Å, 2 Y at 2.34 to 2.37 Å and 6 O at 2.71 to 2.82 Å, and one Nb atom has moved 0.7 Å away from the defect's site.", "Another form of this crystal is 3 meV per atom lower, so this one may be unstable to a distortion that this supercell can't hold."]}, "run_times": {"this_property": ["Our DFT code, r²SCAN single point (12 atoms, 75 k-points): 5 s on 4 vCPUs (AMD EPYC).", "Our DFT code, HSE06 single point with band energies (12 atoms, 32 k-points, bands at 3 k-points): 29 s on 16 vCPUs (AMD EPYC).", "Our DFT code, r²SCAN single point with band energies (12 atoms, 128 k-points, bands at 4 k-points): 8 s on 4 vCPUs (AMD EPYC).", "Our DFT code, r²SCAN DFPT Γ-point phonons, permittivity and Born charges with their ground state (12 atoms, 75 k-points, further k-points of its own for the field's response): 14 s on 16 vCPUs (AMD EPYC).", "pydefect, finite-size charge corrections, 21 runs: 2 to 3 s each on 4 vCPUs (AMD EPYC), summing to 54 s.", "Its runs, timed or not, include those on the perfect crystal, and the semilocal search for the defect's structures."]}}